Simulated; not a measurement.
{"formula": "CaBi2HfO6", "space_group": "R3", "property": "point defect", "of": {"defect": "O vacancy", "site": ["O", "9b", 0.0284, 0.7519, 0.6079]}, "method": {"name": "HSE06 supercell at one k-point, with the atoms held where r²SCAN left them after a search in PBEsol, and corrected for its size", "program": "VASP 6.6.1, with our DFT code for the band gap and the permittivities, and pydefect 0.10.1 for the correction", "known_error": "Seven anion vacancies' levels were 0.5 eV from measured ones on average."}, "notes": ["In such a compound of Bi, HSE06's gap may be too wide as well as too narrow, and the levels' depths err with it.", "The remaining notes are on the crystal's structure and ground state.", "With spin–orbit coupling a gap in r²SCAN is usually too narrow, so it needn't be nearer the real one than the gap without."], "caution": "Some of these results are doubtful; see the notes after them.", "values": {"host_band_gap_eV": 4.29, "stable_charges": [2, 0], "further_charges_may_be_stable": true, "transition_levels": [{"charges": "+2/0", "above_valence_band_eV": 2.62, "below_conduction_band_eV": 1.66}]}, "structure": {"cell": {"a": 5.913, "c": 14.847}, "sites": [["Ca", "3a", 0, 0, 0], ["Bi", "3a", 0, 0, 0.2172], ["Bi", "3a", 0, 0, 0.7148], ["Hf", "3a", 0, 0, 0.5053], ["O", "9b", 0.0123, 0.4195, 0.78], ["O", "9b", 0.0284, 0.7519, 0.6079]], "relaxed_in": "r²SCAN", "starting_structure": "a calculated one from the Alexandria database"}, "ground_state": {"method": "r²SCAN", "program": "our DFT code", "energy_above_hull_meV_per_atom": 54, "magnetic_order": "none"}, "notes_on_the_results": {"notes": ["Charges from +2 to 0 were calculated, in a supercell of 60 atoms whose images lie 10.3 Å apart. There, at one mean-value k-point, away from Γ, VASP relaxed seven defect structures with PBEsol, and then, with r²SCAN, the best at each charge that the defect held. A relaxation stops, often at its first step in the second functional, once it is predicted to gain under 4 meV more in the first or 8 meV in the second, and that gain is counted. One that runs out of steps may have up to 50 meV left. The size correction (after Kumagai and Oba) uses a static permittivity of 24 to 36 by axis. Of two sites it is on the one that is lowest at a charge of +2, by 0.64 eV in PBEsol. Its other charges were started only there, and on another site its levels may differ.", "VASP then ran HSE06 on three of the defect's structures and on the perfect cell, with the atoms held. Those are the states that were stable in r²SCAN or might become so, and the hybrid hasn't tested any other charge. The valence-band top is the perfect cell's highest level, moved by r²SCAN's step from its k-point to the true top, and the gap of 4.3 eV is HSE06's by our DFT code. These values leave out spin–orbit coupling, which narrows the ground state's gap by 0.59 eV.", "As the Fermi level rises through the gap, the defect's charge goes from +2 to 0. (+2/0) lies 2.62 eV above the valence-band top and 1.66 eV below the conduction-band bottom. It takes more than one electron at once (negative U), and there the charge +1 lies 0.18 eV higher. No negative state was found to be stable in the gap.", "Counting from the valence-band top, the study from r²SCAN's energies, in the same gap, has (+2/0) at 2.61 eV.", "At a charge of +2, its nearest Hf (at first 2.18 Å away) moves about 0.15 Å outwards, its 2 nearest Bi (at first 2.22 to 2.48 Å away) move by up to 0.3 Å outwards, and its nearest Ca (at first 2.27 Å away) moves about 0.1 Å outwards. At a charge of 0, its nearest Hf (at first 2.18 Å away) moves about 0.15 Å outwards, its 2 nearest Bi (at first 2.22 to 2.48 Å away) move by up to 0.3 Å inwards, and its nearest Ca (at first 2.27 Å away) moves about 0.1 Å outwards.", "No run was made at a negative charge, since the search stops where PBEsol shows no level of the defect's own for more electrons, so such a state isn't ruled out.", "The remaining notes are on the crystal's structure and ground state.", "Without spin–orbit coupling, a wide gap in r²SCAN of an oxide of Bi is typically within about 10% of the measured edge of absorption."]}, "run_times": {"this_property": ["Our DFT code, r²SCAN single point (10 atoms, 4×4×4 k-mesh): 7 s on 4 vCPUs (AMD EPYC).", "Our DFT code, HSE06 single point with band energies (10 atoms, 50 k-points, bands at 2 k-points): 36 s on 16 vCPUs (AMD EPYC).", "Our DFT code, r²SCAN single point with band energies (10 atoms, 5×5×5 k-mesh, bands at 4 k-points): 10 s on 4 vCPUs (AMD EPYC).", "Our DFT code, r²SCAN DFPT Γ-point phonons, permittivity and Born charges with their ground state (10 atoms, 4×4×4 k-mesh, further k-points of its own for the field's response): 26 s on 16 vCPUs (AMD EPYC).", "pydefect, finite-size charge corrections, 9 runs: 2 to 3 s each on 4 vCPUs (AMD EPYC), summing to 21 s.", "Its runs, timed or not, include those on the perfect crystal, and the semilocal search for the defect's structures."]}}